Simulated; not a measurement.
{"material": "amorphous Ta₇₅Ba₁₇Hf₈ oxide", "family": "optical oxide films and glasses", "design": {"base": "Ta", "second": "Hf", "second_percent": 8, "third": "Ba", "third_percent": 17, "fourth": null, "fourth_percent": 0}, "nominal_atomic_percent": {"Ba": 5.3, "Hf": 2.5, "O": 68.8, "Ta": 23.4}, "method": "One cell of this glass, which learned potentials quenched from the melt and DFT then relaxed. One cell's values scatter about the glass's. Springs kept the hot anions from pairing. So fast a quench leaves more disorder than a real glass has, and the composition may really crystallise or unmix. VASP then calculated the cells in r²SCAN+rVV10 at one k-point, without spin. A cell counts as relaxed if no force is over 0.15 eV/Å. A learned potential proposes how the ions follow a strain or a field, and directions in which it slides are pinned. That can leave one cell's modulus a fifth too high. The moduli are Voigt's averages, an upper bound. Neighbours are counted within 1.32 times the cation's usual distance to its three nearest anions, and their means are over the cations. The mean bond length averages each kind of bond's median. The formation energy is from the elements' crystals and molecules, whose runs had their own cutoff and k-meshes, with no correction. The electrons' responses are plain r²SCAN's. The spectrum is of independent electrons on a finer mesh, with the empty bands raised by HSE06's shift. Tauc's line is fitted where α is 30,000 to 200,000 per cm, and no gap is given where it ends well below the cells' lowest transitions. The index is at 633 nm, from ε∞ in a finite field, with that spectrum's dispersion.", "check_against_measurements": {"summary": "Against measurements on dense films and bulk glasses of oxides and oxynitrides, this method's mean error, and its root-mean-square error in a change, were: density 1% low and 5% (45 cases); Young's modulus 18% low and 21% (29 cases); index 1% high and 3% (34 cases); dielectric constant κ 3% low and 37% (76 cases); Tauc gap 13% low and 23% (31 cases, and 1 with no value). Over amorphous materials of all sorts, they were 1% high and 2% for 50 bond lengths, and 1% high and 13% for 53 coordination numbers. No formation energy or thermal conductivity was compared.", "properties": {"density": {"bar": "met", "least_change_taken_as_resolved": "12%"}, "Young's modulus": {"bar": "missed, with an error in a change of 21% (23% among films), against a bar of 11% and 64% for predicting no change", "least_change_taken_as_resolved": "26%"}, "refractive index": {"bar": "missed, with an error in a change of 4.1% among films, against a bar of 3.5% and 19% for predicting no change", "least_change_taken_as_resolved": "7%"}, "dielectric constant κ": {"bar": "missed, with an error in a change of 37% (45% among films), against a bar of 15% and 90% for predicting no change", "least_change_taken_as_resolved": "57%"}, "Tauc gap": {"bar": "missed, with an error in a change of 23%, against a bar of 9% and 39% for predicting no change", "least_change_taken_as_resolved": "26%"}, "mean bond length": {"bar": "missed, with an error in a change of 2.7% among films, against a bar of 2% and 22% for predicting no change", "least_change_taken_as_resolved": "4%"}, "mean coordination number": {"bar": "missed, with an error in a change of 13% (15% among films), against a bar of 10% and 69% for predicting no change", "least_change_taken_as_resolved": "17%"}}}, "atoms_in_the_cell": {"Ba": 5, "Hf": 3, "O": 71, "Ta": 24}, "density_g_per_cm3": 7.685, "youngs_modulus_gpa": 74.748, "mean_coordination": 6.156, "mean_bond_length_angstrom": 2.159, "formation_energy_ev_per_atom": -3.144, "static_dielectric_constant": 17.52, "refractive_index": 2.056, "tauc_gap_ev": 4.719, "bulk_modulus_gpa": 58.514, "shear_modulus_gpa": 29.038, "electronic_dielectric_constant": 4.07, "hse06_gap_between_levels_at_gamma_ev": 4.669, "failures": [], "structure_from_the_learned_potential": {"cubic_cell_side_angstrom": 11.413, "positions_angstrom": {"Ba": [[8.327, 9.496, 5.923], [10.169, 0.362, 10.557], [1.573, 9.052, 10.662], [10.565, 1.384, 4.224], [10.635, 4.376, 0.469]], "Hf": [[5.793, 1.364, 10.617], [6.703, 6.809, 8.137], [4.561, 11.162, 5.041]], "O": [[6.895, 6.597, 4.67], [7.846, 8.208, 8.864], [10.537, 2.7, 9.562], [1.863, 8.879, 1.945], [6.736, 2.214, 0.928], [10.454, 9.113, 10.086], [1.654, 2.217, 4.895], [4.138, 5.241, 8.199], [7.705, 1.391, 9.732], [8.444, 10.858, 0.849], [4.4, 1.634, 4.248], [0.472, 6.571, 7.906], [10.383, 4.281, 7.229], [3.511, 9.61, 5.721], [2.781, 6.883, 6.545], [2.903, 4.364, 4.677], [9.478, 1.801, 1.667], [5.302, 7.986, 7.349], [10.376, 6.62, 3.045], [0.583, 5.72, 5.316], [5.295, 5.44, 1.023], [0.377, 6.952, 0.605], [5.327, 3.51, 10.294], [6.154, 11.235, 2.258], [10.5, 8.023, 5.863], [0.439, 3.53, 2.765], [1.162, 10.726, 4.126], [1.877, 4.317, 7.116], [2.753, 7.694, 8.873], [3.521, 10.298, 8.394], [1.399, 9.382, 7.131], [1.184, 1.841, 7.585], [3.334, 10.762, 0.782], [4.789, 3.245, 6.316], [4.271, 8.359, 0.136], [1.842, 6.099, 2.838], [10.553, 10.68, 5.761], [5.702, 3.561, 3.124], [5.651, 1.646, 8.445], [8.586, 2.443, 7.066], [3.776, 0.994, 10.053], [6.801, 4.573, 7.942], [10.719, 9.145, 2.259], [1.078, 4.636, 9.471], [8.122, 8.181, 3.344], [3.861, 10.489, 3.187], [3.346, 3.901, 1.932], [4.274, 1.922, 0.716], [1.308, 8.012, 4.405], [1.409, 2.652, 11.383], [5.941, 9.538, 4.822], [5.964, 6.549, 9.92], [8.716, 10.911, 3.333], [4.12, 7.134, 4.173], [3.344, 2.671, 8.296], [1.454, 0.313, 9.797], [5.767, 8.469, 2.132], [6.293, 0.834, 5.95], [8.176, 5.132, 2.283], [3.038, 5.858, 10.447], [3.331, 0.824, 6.513], [9.57, 6.185, 10.186], [5.811, 10.819, 11.104], [8.427, 8.203, 0.636], [9.342, 5.155, 5.121], [7.57, 1.812, 3.779], [0.955, 11.326, 0.947], [8.577, 6.247, 7.221], [8.231, 10.96, 7.884], [7.098, 3.96, 5.396], [2.299, 1.375, 2.338]], "Ta": [[2.052, 10.68, 2.464], [5.055, 3.612, 8.432], [0.257, 3.365, 8.352], [2.119, 3.115, 3.173], [8.924, 9.436, 2.088], [0.499, 9.459, 5.554], [7.452, 1.141, 7.863], [8.344, 4.345, 6.683], [2.777, 0.665, 8.469], [2.378, 1.187, 0.169], [5.124, 3.549, 1.385], [7.896, 0.97, 2.046], [10.73, 6.256, 6.508], [2.293, 5.858, 8.505], [5.07, 10.107, 1.254], [8.615, 6.194, 3.602], [2.391, 6.32, 4.667], [3.478, 8.672, 7.318], [2.836, 2.86, 6.255], [0.557, 7.446, 2.314], [9.092, 7.91, 10.298], [4.578, 6.598, 11.137], [6.044, 2.473, 4.726], [5.796, 7.933, 3.909]]}}, "structure_relaxed_by_dft": {"cubic_cell_side_angstrom": 11.313, "positions_angstrom": {"Ba": [[8.375, 9.477, 5.785], [10.028, 0.261, 10.34], [1.475, 8.915, 10.494], [10.448, 1.45, 4.27], [10.445, 4.271, 0.445]], "Hf": [[5.759, 1.315, 10.527], [6.647, 6.717, 7.86], [4.408, 11.071, 4.956]], "O": [[6.931, 6.639, 4.967], [7.756, 8.14, 8.588], [10.443, 2.627, 9.501], [1.799, 8.766, 1.863], [6.7, 2.188, 0.918], [10.258, 8.932, 9.967], [1.61, 2.213, 4.806], [4.181, 5.219, 8.085], [7.642, 1.402, 9.61], [8.336, 10.773, 0.823], [4.308, 1.654, 4.208], [0.514, 6.587, 7.956], [10.376, 4.229, 7.232], [3.135, 9.59, 5.618], [2.726, 6.847, 6.536], [2.898, 4.318, 4.632], [9.427, 1.79, 1.667], [5.255, 7.937, 7.116], [10.234, 6.574, 3.07], [0.59, 5.668, 5.332], [5.309, 5.456, 0.966], [0.319, 6.798, 0.579], [5.295, 3.494, 10.241], [6.074, 11.168, 2.312], [10.555, 8.028, 5.91], [0.379, 3.532, 2.724], [1.086, 10.67, 4.041], [1.898, 4.294, 7.083], [2.953, 7.644, 8.854], [3.737, 10.28, 8.238], [1.408, 9.307, 7.367], [1.213, 1.797, 7.468], [3.24, 10.669, 0.732], [4.789, 3.235, 6.253], [4.269, 8.312, 0.175], [1.807, 6.008, 2.825], [10.659, 10.649, 5.885], [5.656, 3.53, 3.071], [5.573, 1.6, 8.366], [8.612, 2.317, 6.942], [3.757, 1.005, 9.97], [6.821, 4.474, 7.875], [10.55, 9.016, 2.114], [1.079, 4.62, 9.43], [7.96, 8.056, 3.339], [3.747, 10.405, 3.115], [3.32, 3.916, 1.858], [4.24, 1.886, 0.729], [1.309, 7.967, 4.372], [1.392, 2.675, 11.217], [5.791, 9.496, 4.889], [5.964, 6.554, 9.699], [8.638, 10.762, 3.312], [4.126, 7.033, 4.218], [3.326, 2.658, 8.219], [1.461, 0.27, 9.66], [5.693, 8.433, 2.227], [6.235, 0.837, 5.898], [7.99, 5.054, 2.382], [3.046, 5.772, 10.366], [3.298, 0.84, 6.41], [9.334, 6.059, 10.058], [5.758, 10.705, 11.049], [8.159, 8.115, 0.571], [9.364, 5.042, 5.115], [7.553, 1.804, 3.784], [0.853, 11.237, 0.86], [8.628, 6.148, 7.174], [8.119, 10.804, 7.825], [7.1, 3.934, 5.33], [2.227, 1.375, 2.272]], "Ta": [[1.915, 10.591, 2.367], [5.055, 3.579, 8.362], [0.32, 3.297, 8.337], [2.076, 3.137, 3.094], [8.752, 9.302, 2.018], [0.716, 9.445, 5.644], [7.366, 1.096, 7.732], [8.368, 4.232, 6.639], [2.801, 0.664, 8.363], [2.339, 1.191, 0.127], [5.09, 3.547, 1.304], [7.835, 0.966, 2.047], [10.662, 6.256, 6.556], [2.317, 5.808, 8.458], [4.965, 10.024, 1.309], [8.518, 6.098, 3.685], [2.345, 6.283, 4.656], [3.472, 8.632, 7.263], [2.819, 2.848, 6.151], [0.521, 7.345, 2.272], [8.848, 7.783, 10.139], [4.603, 6.586, 10.964], [5.991, 2.483, 4.669], [5.783, 7.869, 4.007]]}}, "run_times": ["melt and quench on the learned potential PET-MAD-S 1.6 (with VASP's single points, to correct its pressure), 6 runs (102 to 103 atoms): 7,600 to 17,518 s each on 4 vCPUs (AMD EPYC).", "r²SCAN+rVV10 relaxation in VASP, 6 runs (102 to 103 atoms): 505 to 1,487 s each on 16 vCPUs (Intel Xeon).", "r²SCAN response to a field in VASP, 4 runs (102 to 103 atoms): 2,465 to 3,324 s each on 16 vCPUs (AMD EPYC, Intel Xeon).", "r²SCAN+rVV10 force constants in VASP, 4 runs (102 to 103 atoms): 649 to 1,042 s each on 16 vCPUs (AMD EPYC, Intel Xeon).", "r²SCAN+rVV10 elastic constants in VASP, 6 runs (102 to 103 atoms): 1,396 to 2,031 s each on 16 vCPUs (AMD EPYC, Intel Xeon).", "HSE06 levels in VASP, 4 runs (102 to 103 atoms): 281 to 562 s each on 16 vCPUs (AMD EPYC, Intel Xeon).", "r²SCAN optical spectrum in VASP, 4 runs (102 to 103 atoms): 782 to 1,132 s each on 16 vCPUs (AMD EPYC, Intel Xeon)."]}